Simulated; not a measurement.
{"formula": "Hf4ZnC3", "space_group": "P6_3/mmc", "property": "orbital make-up of the electronic states", "method": {"name": "r²SCAN, with Löwdin's projections of the states", "program": "our DFT code", "known_error": "In our tests on 61 crystals, our DFT code and VASP agreed within 0.05 eV on a centre and 1 point on a share nine times in ten, but another choice of orbitals often changes a share by 10 to 60% of itself, and typically moves a centre by 0.1 eV, or by 0.3 for an early metal's d and 0.7 for a metal's p."}, "notes": ["Our DFT code projects the states on free atoms' orbitals, made orthogonal by Löwdin's method, and our own script averages over energy, so counts and shares are approximate.", "A shell's centre is the mean energy of the middle 80% of its filled states, over all its element's atoms, and its marks are the means around their 10% and 90% points. Its count includes its share of the bonds, so a formally empty shell has one too.", "In our tests against measurement (in arXiv:1505.05245 and arXiv:2007.11150), r²SCAN put the d states of Zn and Cd 1.6 to 3.2 eV too high.", "Energies are from the Fermi level, and states are counted down to −17 eV. A shell may have gaps between its marks, so its centre is a mean and needn't be a level. Weight in a distant band can pull a mark far out, and the centre too.", "Densities of states are of both spins, and are converged to about 5%, except beside narrow peaks and in dips. Those at the Fermi level are averaged over about 0.1 eV, so beside a steep edge they take in its tail.", "The rest of the states lies in shells that aren't named, such as most elements' outer s, or in no orbital, as between the atoms. Most metals' empty p shells aren't projected on, so their neighbours' counts and shares take in part of that weight.", "These states are calculated without spin–orbit coupling, which would split Hf 5d."], "values": {"filled_shells": {"Hf 5d": {"electrons_per_atom": 2.9, "centre_eV": null, "lower_mark_eV": null, "upper_mark_eV": -0.6}, "Zn 3d": {"electrons_per_atom": 9.9, "centre_eV": -6.82, "lower_mark_eV": -7.0, "upper_mark_eV": -6.7}, "C 2p": {"electrons_per_atom": 3.4, "centre_eV": -3.26, "lower_mark_eV": -5.1, "upper_mark_eV": -1.9}}, "states_at_the_fermi_level_per_eV_per_atom": 0.2, "mean_states_per_eV_per_atom_in_ranges_from_the_fermi_level": {"−1.5 to 0 eV": 0.35, "−0.3 to 0 eV": 0.27, "0 to 0.3 eV": 0.22, "0 to 1.5 eV": 0.3}, "shares_at_the_fermi_level_percent": {"Hf 5d": 73, "C 2p": 11, "Zn 3d": 1, "the rest": 15}, "states_at_the_fermi_level_per_eV_per_atom_of_its_element": {"Hf 5d": 0.3, "Zn 3d": 0.012, "C 2p": 0.058}}, "structure": {"cell": {"a": 3.285, "c": 24.739}, "sites": [["Hf", "4e", 0, 0, 0.158], ["Hf", "4f", "1/3", "2/3", 0.0525], ["Zn", "2c", "1/3", "2/3", 0.25], ["C", "2a", 0, 0, 0], ["C", "4f", "1/3", "2/3", 0.6106]], "relaxed_in": "r²SCAN", "starting_structure": "a calculated one from the Open Quantum Materials Database"}, "ground_state": {"method": "r²SCAN", "program": "our DFT code", "energy_above_hull_meV_per_atom": 37, "magnetic_order": "none"}, "notes_on_the_results": {"notes": ["Part of Hf 5d lies far down, among the s bands, which pull its lower mark down to −9.1 eV, and can pull its centre too, which comes out at −3.27 eV, so neither is given as a value.", "Within 1.5 eV of the Fermi level the density of states, per eV and atom and averaged over about 0.1 eV, is highest (0.64) at −0.55 eV. It stays above half of that from −0.93 to −0.23 eV. Within 1.5 eV of the Fermi level it is lowest (0.15) at the lower end of that range."]}, "run_times": {"this_property": ["Our DFT code, r²SCAN single point with density of states (16 atoms, 432 k-points, 1,587-point k-mesh for the density of states): 31 s on 16 vCPUs (AMD EPYC)."]}}